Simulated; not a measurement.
{"formula": "BaY4Te6", "space_group": "Cmcm", "property": "orbital make-up of the electronic states", "method": {"name": "r²SCAN+rVV10, with Löwdin's projections of the states", "program": "our DFT code", "known_error": "In our tests on 61 crystals, our DFT code and VASP agreed within 0.05 eV on a centre and 1 point on a share nine times in ten, but another choice of orbitals often changes a share by 10 to 60% of itself, and typically moves a centre by 0.1 eV, or by 0.3 for an early metal's d and 0.7 for a metal's p."}, "notes": ["Our DFT code projects the states on free atoms' orbitals, made orthogonal by Löwdin's method, and our own script averages over energy, so counts and shares are approximate.", "A shell's centre is the mean energy of the middle 80% of its filled states, over all its element's atoms, and its marks are the means around their 10% and 90% points. Its count includes its share of the bonds, so a formally empty shell has one too.", "Energies are from the Fermi level, and states are counted down to −17 eV. A shell may have gaps between its marks, so its centre is a mean and needn't be a level. Weight in a distant band can pull a mark far out, and the centre too.", "Densities of states are of both spins, and are converged to about 5%, except beside narrow peaks and in dips. Those at the Fermi level are averaged over about 0.1 eV, so beside a steep edge they take in its tail.", "The rest of the states lies in shells that aren't named, such as most elements' outer s, or in no orbital, as between the atoms. Most metals' empty p shells aren't projected on, so their neighbours' counts and shares take in part of that weight.", "The empty d shell of Ba is projected on for the shares, and not for the counts.", "The d shells of Ba and Y are wide enough to take in part of the neighbours' states, so their weight in the filled states and at the Fermi level can be too high.", "These states are calculated without spin–orbit coupling, which would split Ba 5p and Te 5p."], "structure": {"cell": {"a": 4.422, "b": 14.361, "c": 22.63}, "sites": [["Ba", "4c", 0, 0.1605, 0.25], ["Y", "8f", 0, 0.0923, 0.6251], ["Y", "8f", 0, 0.3592, 0.537], ["Te", "4a", 0, 0, 0], ["Te", "4c", 0, 0.8404, 0.25], ["Te", "8f", 0, 0.2675, 0.0883], ["Te", "8f", 0, 0.4553, 0.6571]], "relaxed_in": "r²SCAN+rVV10", "starting_structure": "a calculated one from the Alexandria database"}, "values": {"filled_shells": {"Ba 5p": {"electrons_per_atom": 6.0, "centre_eV": -14.37, "lower_mark_eV": -14.5, "upper_mark_eV": -13.6}, "Y 4d": {"electrons_per_atom": 2.1, "centre_eV": null, "lower_mark_eV": null, "upper_mark_eV": -0.3}, "Te 5s": {"electrons_per_atom": 1.7, "centre_eV": -12.08, "lower_mark_eV": -13.0, "upper_mark_eV": -10.9}, "Te 5p": {"electrons_per_atom": 4.7, "centre_eV": -3.71, "lower_mark_eV": -5.2, "upper_mark_eV": -2.2}}, "states_at_the_fermi_level_per_eV_per_atom": 0.36, "mean_states_per_eV_per_atom_in_ranges_from_the_fermi_level": {"−1.5 to 0 eV": 0.12, "−0.3 to 0 eV": 0.32, "0 to 0.3 eV": 0.43, "0 to 1.5 eV": 0.63}, "shares_at_the_fermi_level_percent": {"Y 4d": 79, "Te 5p": 11, "Ba 5d": 3, "Te 5s": 1, "the rest": 7}, "states_at_the_fermi_level_per_eV_per_atom_of_its_element": {"Ba 5d": 0.1, "Y 4d": 0.79, "Te 5s": 0.004, "Te 5p": 0.072}}, "ground_state": {"method": "r²SCAN+rVV10", "program": "our DFT code", "energy_above_hull_meV_per_atom": 27, "magnetic_order": "none"}, "notes_on_the_results": {"notes": ["Part of Y 4d lies far down, among the s bands, which pull its lower mark down to −9.5 eV, and can pull its centre too, which comes out at −3.61 eV, so neither is given as a value.", "Within 1.5 eV of the Fermi level the density of states, per eV and atom and averaged over about 0.1 eV, is highest (1.25) at the upper end of that range. Unaveraged, it is under 0.002, as in a gap or a very light band, from about −1.38 to −1.18 eV."]}, "run_times": {"this_property": ["Our DFT code, r²SCAN+rVV10 single point with density of states, 2 runs (22 atoms, 243 k-points, 768-point k-mesh for the density of states): 5.2 to 5.5 min each on 16 vCPUs (Intel Xeon).", "Of these, the runs added for the analysis of the shells (methods run: r²SCAN+rVV10) used 89 vCPU-minutes.", "Of these, the runs added for the analysis of the Fermi level (methods run: r²SCAN+rVV10) used 82 vCPU-minutes.", "A calculation may also rest on runs that weren't added for it."]}}